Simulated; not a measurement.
{"series": "A free film of monoclinic (P2₁/c) HfO2 with (-101) faces, 8 layers of cations thick, at its crystal's own lattice, with n × (O replaced by NH) on each face of the cell", "what_changes": "the number n", "about": "These values are gathered from the members' own records, and the series may have further members that aren't given here. A pair of members is compared in the methods that have both. The methods disagree on it if two put it in opposite orders, each by more than any stated margin, and it's otherwise too close to tell if one is within that margin. Signs are counted likewise. A percentage is null where the mean size is within the margin. Agreement between methods doesn't show that they're right.", "quantities": [{"quantity": "the mean surface energy of its two faces, against free NH3 and H2O at 0 K, in J/m²", "methods_and_checks": ["Single points, in VASP unless another code is named, on r²SCAN+rVV10 structures that the learned potential PET-MAD searched, at 0 K with static nuclei. One-shot HSE06 is HSE06's energy and levels on r²SCAN+rVV10's orbitals, without self-consistency. It hasn't been checked against measurements. A search with twice the effort, from another seed, found a lower form, by over 0.02 J/m², in 3 of 34 films with an ending or moved ions that keep their phase. The largest gain was 0.09 J/m², or 8% of their mean surface energy. The records give the forms so found, but a film with no such start may have missed as much."], "members": [{"member": "n = 1", "r²SCAN+rVV10": 2.288, "r²SCAN": 2.062, "PBEsol": 1.911, "LDA": 2.124, "one-shot HSE06": 1.882, "HSE06": 1.875}, {"member": "n = 3", "r²SCAN+rVV10": 3.196, "r²SCAN": 3.009, "PBEsol": 2.7, "LDA": 2.907, "one-shot HSE06": 2.736, "HSE06": 2.729}], "agreement": {"margin": 0.02, "all methods": {"on_each_member's_sign": {"agree": 2, "disagree": 0}, "on_each_pair's_order": {"agree": 1, "disagree": 0}}, "r²SCAN against r²SCAN+rVV10": {"on_each_member's_sign": {"agree": 2, "disagree": 0}, "on_each_pair's_order": {"agree": 1, "disagree": 0}, "mean_difference": -0.207, "mean_absolute_difference_as_percent_of_the_mean_size": 7.5, "mean_absolute_difference_in_changes_between_members_as_percent_of_their_mean_size": 4.3}, "PBEsol against r²SCAN+rVV10": {"on_each_member's_sign": {"agree": 2, "disagree": 0}, "on_each_pair's_order": {"agree": 1, "disagree": 0}, "mean_difference": -0.436, "mean_absolute_difference_as_percent_of_the_mean_size": 15.9, "mean_absolute_difference_in_changes_between_members_as_percent_of_their_mean_size": 13.1}, "LDA against r²SCAN+rVV10": {"on_each_member's_sign": {"agree": 2, "disagree": 0}, "on_each_pair's_order": {"agree": 1, "disagree": 0}, "mean_difference": -0.226, "mean_absolute_difference_as_percent_of_the_mean_size": 8.3, "mean_absolute_difference_in_changes_between_members_as_percent_of_their_mean_size": 13.8}, "one-shot HSE06 against r²SCAN+rVV10": {"on_each_member's_sign": {"agree": 2, "disagree": 0}, "on_each_pair's_order": {"agree": 1, "disagree": 0}, "mean_difference": -0.433, "mean_absolute_difference_as_percent_of_the_mean_size": 15.8, "mean_absolute_difference_in_changes_between_members_as_percent_of_their_mean_size": 5.9}, "HSE06 against r²SCAN+rVV10": {"on_each_member's_sign": {"agree": 2, "disagree": 0}, "on_each_pair's_order": {"agree": 1, "disagree": 0}, "mean_difference": -0.44, "mean_absolute_difference_as_percent_of_the_mean_size": 16.0, "mean_absolute_difference_in_changes_between_members_as_percent_of_their_mean_size": 5.9}}}, {"quantity": "the film's energy over the compound's usual crystal, against free NH3 and H2O at 0 K, in meV per cation", "methods_and_checks": ["Single points, in VASP unless another code is named, on r²SCAN+rVV10 structures that the learned potential PET-MAD searched, at 0 K with static nuclei. One-shot HSE06 is HSE06's energy and levels on r²SCAN+rVV10's orbitals, without self-consistency. It hasn't been checked against measurements. A search with twice the effort, from another seed, found a lower form, by over 0.02 J/m², in 3 of 34 films with an ending or moved ions that keep their phase. The largest gain was 0.09 J/m², or 8% of their mean surface energy. The records give the forms so found, but a film with no such start may have missed as much."], "members": [{"member": "n = 1", "r²SCAN+rVV10": 619.3, "r²SCAN": 558.0, "PBEsol": 517.2, "LDA": 574.8, "one-shot HSE06": 509.2, "HSE06": 507.5}, {"member": "n = 3", "r²SCAN+rVV10": 865.0, "r²SCAN": 814.3, "PBEsol": 730.6, "LDA": 786.6, "one-shot HSE06": 740.4, "HSE06": 738.5}], "agreement": {"margin": 3.0, "all methods": {"on_each_member's_sign": {"agree": 2, "disagree": 0}, "on_each_pair's_order": {"agree": 1, "disagree": 0}}, "r²SCAN against r²SCAN+rVV10": {"on_each_member's_sign": {"agree": 2, "disagree": 0}, "on_each_pair's_order": {"agree": 1, "disagree": 0}, "mean_difference": -56.0, "mean_absolute_difference_as_percent_of_the_mean_size": 7.5, "mean_absolute_difference_in_changes_between_members_as_percent_of_their_mean_size": 4.3}, "PBEsol against r²SCAN+rVV10": {"on_each_member's_sign": {"agree": 2, "disagree": 0}, "on_each_pair's_order": {"agree": 1, "disagree": 0}, "mean_difference": -118.0, "mean_absolute_difference_as_percent_of_the_mean_size": 15.9, "mean_absolute_difference_in_changes_between_members_as_percent_of_their_mean_size": 13.1}, "LDA against r²SCAN+rVV10": {"on_each_member's_sign": {"agree": 2, "disagree": 0}, "on_each_pair's_order": {"agree": 1, "disagree": 0}, "mean_difference": -61.4, "mean_absolute_difference_as_percent_of_the_mean_size": 8.3, "mean_absolute_difference_in_changes_between_members_as_percent_of_their_mean_size": 13.8}, "one-shot HSE06 against r²SCAN+rVV10": {"on_each_member's_sign": {"agree": 2, "disagree": 0}, "on_each_pair's_order": {"agree": 1, "disagree": 0}, "mean_difference": -117.0, "mean_absolute_difference_as_percent_of_the_mean_size": 15.8, "mean_absolute_difference_in_changes_between_members_as_percent_of_their_mean_size": 5.9}, "HSE06 against r²SCAN+rVV10": {"on_each_member's_sign": {"agree": 2, "disagree": 0}, "on_each_pair's_order": {"agree": 1, "disagree": 0}, "mean_difference": -119.0, "mean_absolute_difference_as_percent_of_the_mean_size": 16.1, "mean_absolute_difference_in_changes_between_members_as_percent_of_their_mean_size": 6.0}}}, {"quantity": "the film's gap, in eV", "methods_and_checks": ["Single points, in VASP unless another code is named, on r²SCAN+rVV10 structures that the learned potential PET-MAD searched, at 0 K with static nuclei. One-shot HSE06 is HSE06's energy and levels on r²SCAN+rVV10's orbitals, without self-consistency. The crystals' ionisation energies in HSE06, one-shot or self-consistent, against 9 from photoemission on oxides and GaN: 7% off on average (our mark is 10%), and 3 are too large in size; the changes between them are 71% off (mark 50%), and 24 of 27 go the right way. This missed our marks. A search with twice the effort, from another seed, found a lower form, by over 0.02 J/m², in 3 of 34 films with an ending or moved ions that keep their phase. The largest gain was 0.09 J/m², or 8% of their mean surface energy. The records give the forms so found, but a film with no such start may have missed as much. With hydrogen on the faces, the levels depend on which of several nearly tied arrangements is lowest. In 33 of our first 94 watered films with several forms, those within 0.1 eV of each other differed by over 0.5 eV in the vacuum's step, and by up to 1.9 eV, or 30% of an ionisation energy. One-shot gaps are wider than self-consistent ones by 10% in TiO2, 32% in CeO2, and within 5% of them in our other compounds that had both."], "members": [{"member": "n = 1", "r²SCAN+rVV10": 3.89, "one-shot HSE06": 4.83, "HSE06": 4.72}, {"member": "n = 3", "r²SCAN+rVV10": 3.94, "one-shot HSE06": 4.63, "HSE06": 4.51}], "agreement": {"margin": 0.05, "all methods": {"on_each_member's_sign": {"agree": 2, "disagree": 0}, "on_each_pair's_order": {"agree": 0, "disagree": 0, "too_close_to_tell": 1}}, "one-shot HSE06 against r²SCAN+rVV10": {"on_each_member's_sign": {"agree": 2, "disagree": 0}, "on_each_pair's_order": {"agree": 0, "disagree": 0, "too_close_to_tell": 1}, "mean_difference": 0.815, "mean_absolute_difference_as_percent_of_the_mean_size": 20.8, "mean_absolute_difference_in_changes_between_members_as_percent_of_their_mean_size": null}, "HSE06 against r²SCAN+rVV10": {"on_each_member's_sign": {"agree": 2, "disagree": 0}, "on_each_pair's_order": {"agree": 0, "disagree": 0, "too_close_to_tell": 1}, "mean_difference": 0.7, "mean_absolute_difference_as_percent_of_the_mean_size": 17.9, "mean_absolute_difference_in_changes_between_members_as_percent_of_their_mean_size": null}}}, {"quantity": "the crystal's ionisation energy through the film's faces, as their mean, in eV", "methods_and_checks": ["Single points, in VASP unless another code is named, on r²SCAN+rVV10 structures that the learned potential PET-MAD searched, at 0 K with static nuclei. One-shot HSE06 is HSE06's energy and levels on r²SCAN+rVV10's orbitals, without self-consistency. The crystals' ionisation energies in HSE06, one-shot or self-consistent, against 9 from photoemission on oxides and GaN: 7% off on average (our mark is 10%), and 3 are too large in size; the changes between them are 71% off (mark 50%), and 24 of 27 go the right way. This missed our marks. A search with twice the effort, from another seed, found a lower form, by over 0.02 J/m², in 3 of 34 films with an ending or moved ions that keep their phase. The largest gain was 0.09 J/m², or 8% of their mean surface energy. The records give the forms so found, but a film with no such start may have missed as much. With hydrogen on the faces, the levels depend on which of several nearly tied arrangements is lowest. In 33 of our first 94 watered films with several forms, those within 0.1 eV of each other differed by over 0.5 eV in the vacuum's step, and by up to 1.9 eV, or 30% of an ionisation energy. One-shot gaps are wider than self-consistent ones by 10% in TiO2, 32% in CeO2, and within 5% of them in our other compounds that had both."], "members": [{"member": "n = 1", "r²SCAN+rVV10": 6.4, "one-shot HSE06": 7.14, "HSE06": 7.09}, {"member": "n = 3", "r²SCAN+rVV10": 5.43, "one-shot HSE06": 6.17, "HSE06": 6.07}], "agreement": {"margin": 0.05, "all methods": {"on_each_member's_sign": {"agree": 2, "disagree": 0}, "on_each_pair's_order": {"agree": 1, "disagree": 0}}, "one-shot HSE06 against r²SCAN+rVV10": {"on_each_member's_sign": {"agree": 2, "disagree": 0}, "on_each_pair's_order": {"agree": 1, "disagree": 0}, "mean_difference": 0.74, "mean_absolute_difference_as_percent_of_the_mean_size": 12.5, "mean_absolute_difference_in_changes_between_members_as_percent_of_their_mean_size": 0.0}, "HSE06 against r²SCAN+rVV10": {"on_each_member's_sign": {"agree": 2, "disagree": 0}, "on_each_pair's_order": {"agree": 1, "disagree": 0}, "mean_difference": 0.665, "mean_absolute_difference_as_percent_of_the_mean_size": 11.2, "mean_absolute_difference_in_changes_between_members_as_percent_of_their_mean_size": 5.2}}}, {"quantity": "the energy of the change from the bare film, against free NH3 and H2O at 0 K, in eV for each (O replaced by NH)", "methods_and_checks": ["Single points, in VASP unless another code is named, on r²SCAN+rVV10 structures that the learned potential PET-MAD searched, at 0 K with static nuclei. One-shot HSE06 is HSE06's energy and levels on r²SCAN+rVV10's orbitals, without self-consistency. It hasn't been checked against measurements. A search with twice the effort, from another seed, found a lower form, by over 0.02 J/m², in 3 of 34 films with an ending or moved ions that keep their phase. The largest gain was 0.09 J/m², or 8% of their mean surface energy. The records give the forms so found, but a film with no such start may have missed as much."], "members": [{"member": "n = 1", "r²SCAN+rVV10": 0.948, "r²SCAN": 0.966, "PBEsol": 0.9, "LDA": 0.889, "one-shot HSE06": 0.886, "HSE06": 0.883}, {"member": "n = 3", "r²SCAN+rVV10": 0.971, "r²SCAN": 1.005, "PBEsol": 0.869, "LDA": 0.861, "one-shot HSE06": 0.912, "HSE06": 0.911}], "agreement": {"margin": 0.03, "all methods": {"on_each_member's_sign": {"agree": 2, "disagree": 0}, "on_each_pair's_order": {"agree": 0, "disagree": 1}}, "r²SCAN against r²SCAN+rVV10": {"on_each_member's_sign": {"agree": 2, "disagree": 0}, "on_each_pair's_order": {"agree": 0, "disagree": 0, "too_close_to_tell": 1}, "mean_difference": 0.026, "mean_absolute_difference_as_percent_of_the_mean_size": 2.7, "mean_absolute_difference_in_changes_between_members_as_percent_of_their_mean_size": null}, "PBEsol against r²SCAN+rVV10": {"on_each_member's_sign": {"agree": 2, "disagree": 0}, "on_each_pair's_order": {"agree": 0, "disagree": 0, "too_close_to_tell": 1}, "mean_difference": -0.075, "mean_absolute_difference_as_percent_of_the_mean_size": 7.8, "mean_absolute_difference_in_changes_between_members_as_percent_of_their_mean_size": null}, "LDA against r²SCAN+rVV10": {"on_each_member's_sign": {"agree": 2, "disagree": 0}, "on_each_pair's_order": {"agree": 0, "disagree": 0, "too_close_to_tell": 1}, "mean_difference": -0.0845, "mean_absolute_difference_as_percent_of_the_mean_size": 8.8, "mean_absolute_difference_in_changes_between_members_as_percent_of_their_mean_size": null}, "one-shot HSE06 against r²SCAN+rVV10": {"on_each_member's_sign": {"agree": 2, "disagree": 0}, "on_each_pair's_order": {"agree": 0, "disagree": 0, "too_close_to_tell": 1}, "mean_difference": -0.0605, "mean_absolute_difference_as_percent_of_the_mean_size": 6.3, "mean_absolute_difference_in_changes_between_members_as_percent_of_their_mean_size": null}, "HSE06 against r²SCAN+rVV10": {"on_each_member's_sign": {"agree": 2, "disagree": 0}, "on_each_pair's_order": {"agree": 0, "disagree": 0, "too_close_to_tell": 1}, "mean_difference": -0.0625, "mean_absolute_difference_as_percent_of_the_mean_size": 6.5, "mean_absolute_difference_in_changes_between_members_as_percent_of_their_mean_size": null}}}, {"quantity": "the mean surface stress, in N/m", "methods_and_checks": ["Single points, in VASP unless another code is named, on r²SCAN+rVV10 structures that the learned potential PET-MAD searched, at 0 K with static nuclei. One-shot HSE06 is HSE06's energy and levels on r²SCAN+rVV10's orbitals, without self-consistency. It hasn't been checked against measurements. A search with twice the effort, from another seed, found a lower form, by over 0.02 J/m², in 3 of 34 films with an ending or moved ions that keep their phase. The largest gain was 0.09 J/m², or 8% of their mean surface energy. The records give the forms so found, but a film with no such start may have missed as much."], "members": [{"member": "n = 1", "r²SCAN+rVV10": 1.48}, {"member": "n = 3", "r²SCAN+rVV10": 0.68}]}]}